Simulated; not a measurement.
{"formula": "Ca5Ga2Sb6", "space_group": "Pbam", "property": "point defect", "of": {"defect": "Ge on Sb's site", "site": ["Sb", "4h", 0.0242, 0.4002, 0.5]}, "method": {"name": "HSE06 supercell at one k-point, with the atoms held where r²SCAN+rVV10 left them after a search in PBEsol, and corrected for its size", "program": "VASP 6.6.1, with our DFT code for the band gap and the permittivities, and pydefect 0.10.1 for the correction", "known_error": "Only two deep acceptors' levels were checked, which were 0.06 and 0.13 eV deeper than measured; it binds localised holes less deeply than our study in r²SCAN, by up to 2 eV in the widest gaps."}, "notes": ["Only the nearest neighbours are listed, so longer bonds may be left out.", "The remaining notes are on the crystal's structure and ground state.", "The ground state's band edges weren't searched for again with spin–orbit coupling, so its gap with that may be too wide. The ground state's two gaps alone don't show whether spin–orbit coupling has inverted the bands."], "caution": "Some of these results are doubtful; see the notes after them.", "values": {"host_band_gap_eV": 0.37, "stable_charges": [0, -1], "further_charges_may_be_stable": true, "transition_levels": [{"charges": "0/-1", "above_valence_band_eV": 0.18, "below_conduction_band_eV": 0.19}]}, "structure": {"cell": {"a": 12.056, "b": 13.959, "c": 4.439}, "sites": [["Ca", "2a", 0, 0, 0], ["Ca", "4g", 0.0914, 0.2475, 0], ["Ca", "4g", 0.1726, 0.516, 0], ["Ga", "4h", 0.1704, 0.7113, 0.5], ["Sb", "4g", 0.1624, 0.8219, 0], ["Sb", "4h", 0.0242, 0.4002, 0.5], ["Sb", "4h", 0.1553, 0.0922, 0.5]], "relaxed_in": "r²SCAN+rVV10", "starting_structure": "a calculated one from the Materials Project"}, "ground_state": {"method": "r²SCAN+rVV10", "program": "our DFT code", "energy_above_hull_meV_per_atom": 0, "magnetic_order": "none"}, "notes_on_the_results": {"notes": ["Charges from +1 to −1 were calculated, in a supercell of 78 atoms whose images lie 12.1 Å apart. There, at one mean-value k-point, away from Γ, VASP relaxed ten defect structures with PBEsol, and then, with r²SCAN+rVV10, the best at each charge that the defect held. A relaxation stops, often at its first step in the second functional, once it is predicted to gain under 4 meV more in the first or 8 meV in the second, and that gain is counted. One that runs out of steps may have up to 50 meV left. The size correction (after Kumagai and Oba) uses a static permittivity of 17 to 21 by axis, from our DFT code's perturbation theory with r²SCAN. That functional gives this crystal a direct gap of only 0.14 eV, so the permittivity is a rough one, from a coarse k-mesh that avoids the points of high symmetry. Of three sites it is on the one that is lowest at a charge of −1, by 0.30 and 0.57 eV in PBEsol. Its other charges were started only there, and on another site its levels may differ.", "VASP then ran HSE06 on four of the defect's structures and on the perfect cell, with the atoms held. Those are the states that were stable in r²SCAN or might become so, and the hybrid hasn't tested any other charge. The valence-band top is the perfect cell's highest level, moved by r²SCAN's step from its k-point to the true top, and the gap of 0.4 eV is HSE06's by our DFT code. These values leave out spin–orbit coupling, which narrows the ground state's gap by 0.04 eV.", "As the Fermi level rises through the gap, the defect's charge goes from 0 to −1. (0/−1) lies 0.18 eV above the valence-band top and 0.19 eV below the conduction-band bottom. No positive state was found to be stable in the gap (but no starting structure put a second hole into the first one's distortion).", "Counting from the valence-band top, the study from r²SCAN+rVV10's energies, in the same gap, has (0/−1) at 0.16 eV. That study's energy at a charge of 0 isn't plain r²SCAN's, whose self-interaction tends to spread a carrier. The trapped hole's energy is taken from its orbital, as calculated in the same structure without that carrier.", "At a charge of −1, it has 1 Ga at 2.60 Å, 1 Sb at 2.73 Å and 4 Ca at 3.05 to 3.16 Å, where Sb had 1 Ga at 2.82 Å, 1 Sb at 2.85 Å and 4 Ca at 3.18 to 3.28 Å. At a charge of 0, with one unpaired electron and 30% of the atoms' spin on one Ge, it has 1 Ga at 2.61 Å, 1 Sb at 2.68 Å and 4 Ca at 3.11 to 3.22 Å, where Sb had 1 Ga at 2.82 Å, 1 Sb at 2.85 Å and 4 Ca at 3.18 to 3.28 Å.", "The remaining notes are on the crystal's structure and ground state.", "In r²SCAN+rVV10, a gap as narrow as this crystal's is often half the real one, or less."]}, "run_times": {"this_property": ["Our DFT code, r²SCAN single point (26 atoms, 12 k-points): 32 s on 4 vCPUs (AMD EPYC).", "Our DFT code, r²SCAN single point (26 atoms, 81 k-points): 24 s on 16 vCPUs (AMD EPYC).", "Our DFT code, r²SCAN single point with band energies, 4 runs (26 atoms, 40 k-points): from 21 s (bands at 7 k-points) to 43 s (bands at 71 k-points) on 16 vCPUs (AMD EPYC), summing to 1.8 min.", "Our DFT code, HSE06 single point with band energies, 3 runs (26 atoms, 12 k-points): from 6.2 min (bands at 3 k-points) to 8.9 min (bands at 6 k-points) on 32 vCPUs (AMD EPYC), summing to 22 min.", "Our DFT code, r²SCAN single point with band energies (26 atoms, 32 k-points, bands at 4 k-points): 18 s on 16 vCPUs (AMD EPYC).", "Our DFT code, r²SCAN DFPT permittivity and Born charges with their ground state (26 atoms, 12 k-points): 11 min on 16 vCPUs (AMD EPYC).", "Our DFT code, r²SCAN DFPT Γ-point phonons with their ground state (26 atoms, 12 k-points): 43 min on 16 vCPUs (AMD EPYC).", "pydefect, finite-size charge corrections, 18 runs: 2 to 4 s each on 4 vCPUs (AMD EPYC), summing to 46 s.", "Its runs, timed or not, include those on the perfect crystal, and the semilocal search for the defect's structures."]}}